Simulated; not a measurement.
{"formula": "Co7Zn", "space_group": "Fm-3m", "property": "optical response and colour of a metal", "method": {"name": "r²SCAN", "program": "dft", "known_error": "In our tests on 21 metals, its reflectance near 633 nm missed the measured one by 4 percentage points in the median, but by 19 to 28 in copper, TiN and AuAl₂, and in an earlier test by 38 in VN."}, "notes": ["The spectrum is that of independent particles, without local fields or spin–orbit coupling. The free electrons' damping isn't calculated, but taken as 0.1 eV. The transitions between bands are smeared by 0.1 eV, and their lifetimes, which would smooth peaks and dips, are left out.", "A reflectance is a flat surface's at normal incidence, and the colour is that of its mirror reflection in daylight. They and ε are means over polarisations. The film is free-standing and has that mean ε, and the sunlight is AM1.5G. The sphere is far smaller than the wavelength, and a value for a range is a mean over photon energy. The dip is the lowest clear local minimum from 390 to 750 nm, and its place is only rough.", "These are the figures of the magnetic order that is given, and can change much with that order. The plasma energy and colour can be far off if the moments are false.", "The lowest plasmon is taken as the first energy at which ε₁ rises through zero with an ε₂ under 2, or under 5 if that zero is sharp. The strongest peak of energy loss can lie far higher. Over 8 eV ε₁ often grazes zero, so the plasmon can be many eV wide, and another zero could have counted. Its energy hasn't been tested against measurement.", "The remaining notes are on the crystal's structure and ground state.", "r²SCAN puts the magnetic metals Cr, Fe and Co too low in energy beside many of their compounds, so one that has been made can seem unstable, most of all where that element is among its competing phases.", "r²SCAN can give a metal moments that are too large, or that the real one lacks, and can choose the wrong order."], "values": {"unscreened_plasma_energy_of_free_electrons_eV": 5.11, "lowest_plasmon_eV": 11.84, "interband_onset_eV": null, "reflectance_percent": {"450 nm": 52, "550 nm": 61, "633 nm": 67, "650 nm": 67}, "permittivity_at_633_nm": {"ε1": -11, "ε2": 17}, "dip_in_reflectance": {"wavelength_nm": 430, "reflectance_percent": 49}, "interband_ε2": {"0.5 eV": 215, "0.75 eV": 63, "1 eV": 44, "1.25 eV": 26, "1.5 eV": 21, "2 eV": 16, "3 eV": 16, "5 eV": 5.0}, "plasmonic_quality_−ε1/ε2_at_633_nm": 0.66, "colour_CIELAB": {"L*": 83, "a*": -1, "b*": 8, "C*": 8}, "sunlight_absorbed_by_an_opaque_piece_percent": 29, "daylight_through_a_10_nm_film_percent": 25, "absorption_of_a_small_sphere_in_water_um2_per_um3": {"400 to 700 nm": 17, "700 to 1350 nm": 3.6}, "mean_interband_ε2_from_800_to_2500_nm": 57}, "structure": {"cell": {"a": 7.093}, "sites": [["Co", "4a", 0, 0, 0], ["Co", "24d", 0, 0.25, 0.25], ["Zn", "4b", 0.5, 0.5, 0.5]], "relaxed_in": "r²SCAN", "starting_structure": "a calculated one from the Alexandria database"}, "ground_state": {"method": "r²SCAN", "program": "dft", "energy_above_hull_meV_per_atom": 69, "magnetic_order": "ferromagnetic"}, "notes_on_the_results": {"notes": ["With the transitions between bands, the lowest plasmon lies at 11.84 eV, where the mean ε₁ rises through zero and ε₂, with the free electrons' part, is 1.8.", "Up to 8 eV, the mean ε₂ of the transitions between bands has local peaks of 18 at 3.2 eV and 6.0 at 6.7 eV. It is already over 1 at 0.3 eV, the lowest energy that is looked at, so no onset is given. A clear window, in which it stays under 1 just above the plasmon, is looked for only where the plasmon lies under 5 eV.", "Between 0.5 and 5 eV, a small sphere of it in water absorbs with its most prominent peak at 2.76 eV, where its cross-section for each volume is 24 μm² per μm³ and ε is −3.0 + 12i. By 5 eV that cross-section has risen further, to 97. The sphere's plasmon needs ε₁ near −3.5 and a small ε₂."]}, "run_times": {"this_property": ["r²SCAN single point with independent-particle optics (8 atoms, 1,024 k-points, 139 bands, k·p interpolation between the k-points, spin-polarised): 3.2 min on 4 vCPUs (Intel Xeon)."]}}